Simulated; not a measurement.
{"formula": "C10H9NO4", "space_group": "P-1", "property": "spin–orbit splittings at the band edges", "method": {"name": "r²SCAN with spin–orbit coupling", "program": "dft", "known_error": "In our tests on 11 semiconductors with no atom heavier than tellurium, r²SCAN's split-off energies were typically 5% under the measured ones (in Carrier and Wei, arXiv:cond-mat/0403409), while its gaps are usually too narrow, and its spin splittings have had only one test against measurement (Sakano et al., arXiv:1205.3005)."}, "notes": ["The bands, and so the gap, were made self-consistent with spin–orbit coupling, with no atom moved.", "The crystal has an inversion, which with time reversal keeps every level twofold, so no band's spins are split.", "Coordinates of k are in the reciprocal axes of the conventional cell.", "The remaining notes are on the crystal's structure and ground state.", "In a crystal of molecules, the gap in r²SCAN+rVV10 was typically 35 to 45% narrower than by G₀W₀ in our tests."], "caution": "The crystal's structure or ground state is in some doubt; see the notes after the results.", "values": {"r²SCAN_gap_without_the_coupling_eV": 2.41, "r²SCAN_gap_with_the_coupling_eV": 2.41, "valence_top_at": "near k = (0.33, 0.13, 0.08)", "conduction_bottom_at": "zone-boundary point k = (0.5, 0.5, 0.5)", "valence_spin_splitting_meV": 0, "valence_spin_splitting_coefficient_α_eV_Å": 0, "conduction_spin_splitting_meV": 0, "conduction_spin_splitting_coefficient_α_eV_Å": 0}, "structure": {"cell": {"a": 6.941, "b": 8.023, "c": 8.239, "alpha": 75.52, "beta": 81.52, "gamma": 85.45}, "sites": [["C", "2i", 0.1069, 0.2168, 0.3921], ["C", "2i", 0.1736, 0.4538, 0.1443], ["C", "2i", 0.1795, 0.3906, 0.3117], ["C", "2i", 0.1807, 0.7716, 0.1081], ["C", "2i", 0.2295, 0.6244, 0.0451], ["C", "2i", 0.238, 0.9319, 0.0133], ["C", "2i", 0.2648, 0.4747, 0.4256], ["C", "2i", 0.3291, 0.6429, 0.8807], ["C", "2i", 0.3471, 0.9438, 0.8557], ["C", "2i", 0.3913, 0.8021, 0.7864], ["H", "2i", 0.0112, 0.9792, 0.6384], ["H", "2i", 0.0944, 0.7603, 0.2308], ["H", "2i", 0.1296, 0.3684, 0.0742], ["H", "2i", 0.155, 0.5067, 0.5241], ["H", "2i", 0.2019, 0.0459, 0.0609], ["H", "2i", 0.3385, 0.591, 0.3564], ["H", "2i", 0.3692, 0.3843, 0.4931], ["H", "2i", 0.3604, 0.5305, 0.829], ["H", "2i", 0.4688, 0.819, 0.6599], ["O", "2i", 0.044, 0.1342, 0.2927], ["O", "2i", 0.1034, 0.156, 0.5461], ["O", "2i", 0.3554, 0.2384, 0.8126], ["O", "2i", 0.4607, 0.8839, 0.3646], ["N", "2i", 0.4175, 0.1107, 0.761]], "relaxed_in": "r²SCAN+rVV10", "starting_structure": "a measured one from the Crystallography Open Database"}, "ground_state": {"method": "r²SCAN+rVV10", "program": "dft", "energy_above_hull_meV_per_atom": 336, "magnetic_order": "none"}, "notes_on_the_results": {"notes": ["Without the coupling, neither edge is a threefold level that lies clear of the other bands, so no split-off energy is given.", "The remaining notes are on the crystal's structure and ground state.", "Its volume ends 8% smaller and its cell's a ends 6% shorter than in the measured structure from which it began. The calculation leaves out thermal and zero-point expansion."]}, "run_times": {"this_property": ["r²SCAN single point, 2 runs (48 atoms): 6 s (24 k-points) and 16 s (96 k-points) on 16 vCPUs (AMD EPYC).", "r²SCAN single point with band energies, 2 runs (48 atoms, 24 k-points): 7 s (bands at 52 k-points) and 15 s (bands at 94 k-points) on 16 vCPUs (AMD EPYC).", "r²SCAN+SOC single point with band energies (48 atoms, 24 k-points, with a search for the band edges over many further k-points): 18 s on 16 vCPUs (AMD EPYC).", "Together these used 17 vCPU-minutes."]}}